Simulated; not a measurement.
{"formula": "LiIn", "space_group": "Fd-3m", "property": "sound speeds, the Debye temperature, and rough estimates of the thermal conductivity", "method": {"name": "Christoffel's equation for sound, starting from the crystal as relaxed in RPBE", "program": "dft", "in_general": "The elastic constants, from strained cells in the ground state's own method, give the speeds and the Debye temperature. Cahill's model gives the conductivity of a glass, and Slack's formula a rough one for the crystal, with no scattering calculated and the anharmonicity guessed from Poisson's ratio. In our test on 51 measured crystals, with r²SCAN's elastic constants, Slack's was typically off by a factor of 2.6, either way. The ground state's own program gives the stresses. Our own scripts fit the elastic constants to them, and apply the published formulas."}, "caution": "Some of these results are doubtful; see the notes after them.", "structure": {"origin_choice": 2, "cell": {"a": 7}, "sites": [["Li", "8a", 0.125, 0.125, 0.125], ["In", "8b", 0.375, 0.375, 0.375]], "relaxed_in": "RPBE", "starting_structure": "a measured one from the Crystallography Open Database"}, "values": {"longitudinal_sound_speed_of_a_polycrystal_in_km/s": null, "shear_sound_speed_of_a_polycrystal_in_km/s": null, "Debye_mean_of_the_sound_speeds_in_km/s": null, "highest_sound_speed_in_any_direction_in_km/s": null, "lowest_sound_speed_in_any_direction_in_km/s": null, "acoustic_impedance_of_a_polycrystal_in_MRayl": null, "Debye_temperature_from_the_elastic_constants_in_K": null, "least_lattice_thermal_conductivity_at_300_K_by_Cahill's_model_in_W/(m_K)": null, "lattice_thermal_conductivity_at_300_K_by_Slack's_formula_in_W/(m_K)": null}, "notes_on_the_results": {"notes": ["Sound, from the elastic constants by the DFT code's RPBE: there are no speeds to give.", "Elastic constants in GPa (atoms relaxed under strains of about 2%): C₁₁ = 29.8, C₁₂ = 28.9, C₄₄ = 21.5.", "Hill's mean would give a bulk modulus of 29.2 GPa and a shear modulus of 7.1 GPa. Those may be far off, and don't count as results, since a strain in the proportions ε₁ = ε₂ = −0.5, ε₃ = 1 costs too little to tell whether the crystal is mechanically stable."]}, "run_times": {"this_calculation": ["RPBE relaxation in a fixed cell for the elastic constants, 2 runs (4 atoms, 15×15×15 k-mesh, 3 steps): 6 to 13 s each on 16 vCPUs."]}}